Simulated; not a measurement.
{"formula": "HfZrB3", "space_group": "Cmcm", "property": "optical response and colour of a metal", "method": {"name": "r²SCAN", "program": "dft", "known_error": "In our tests on 21 metals, its reflectance near 633 nm missed the measured one by 4 percentage points in the median, but by 19 to 28 in copper, TiN and AuAl₂, and in an earlier test by 38 in VN."}, "notes": ["The spectrum is that of independent particles, without local fields or spin–orbit coupling. The free electrons' damping isn't calculated, but taken as 0.1 eV. The transitions between bands are smeared by 0.1 eV, and their lifetimes, which would smooth peaks and dips, are left out.", "A reflectance is a flat surface's at normal incidence, and the colour is that of its mirror reflection in daylight. They and ε are means over polarisations. The film is free-standing and has that mean ε, and the sunlight is AM1.5G. The sphere is far smaller than the wavelength, and a value for a range is a mean over photon energy.", "The lowest plasmon is taken as the first energy at which ε₁ rises through zero with an ε₂ under 2, or under 5 if that zero is sharp. The strongest peak of energy loss can lie far higher. Over 8 eV ε₁ often grazes zero, so the plasmon can be many eV wide, and another zero could have counted. Its energy hasn't been tested against measurement."], "structure": {"cell": {"a": 3.522, "b": 20.188, "c": 3.187}, "sites": [["Hf", "4c", 0, 0.2027, 0.25], ["Zr", "4c", 0, 0.9318, 0.25], ["B", "4c", 0, 0.3388, 0.25], ["B", "4c", 0, 0.5227, 0.25], ["B", "4c", 0, 0.6142, 0.25]], "relaxed_in": "r²SCAN", "starting_structure": "a guess, made by putting other elements into another crystal's structure, and relaxing or resizing it with learned potentials"}, "values": {"unscreened_plasma_energy_of_free_electrons_eV": 4.1, "least_unscreened_plasma_energy_over_polarisations_eV": 3.6, "polarisation_of_plasmon_and_onset": "along c", "lowest_plasmon_eV": 21.08, "interband_onset_eV": null, "reflectance_percent": {"450 nm": 48, "550 nm": 47, "633 nm": 48, "650 nm": 48}, "permittivity_at_633_nm": {"ε1": 5.8, "ε2": 18}, "interband_ε2": {"0.5 eV": 21, "0.75 eV": 25, "1 eV": 28, "1.25 eV": 23, "1.5 eV": 19, "2 eV": 17, "3 eV": 14, "5 eV": 9.2}, "colour_CIELAB": {"L*": 74, "a*": 0, "b*": -1, "C*": 1}, "sunlight_absorbed_by_an_opaque_piece_percent": 49, "daylight_through_a_10_nm_film_percent": 25, "width_of_hyperbolic_range_eV": 0.0, "absorption_of_a_small_sphere_in_water_um2_per_um3": {"400 to 700 nm": 13, "700 to 1350 nm": 5.9}, "mean_interband_ε2_from_800_to_2500_nm": 24}, "ground_state": {"method": "r²SCAN", "program": "dft", "energy_above_hull_meV_per_atom": 16, "magnetic_order": "none"}, "notes_on_the_results": {"notes": ["The free electrons' plasma energy is 4.10 eV (3.6 along a, 3.7 along b and 4.8 along c). The plasmon is given for light polarised along c, where the crystal conducts best. That polarisation's ε₁ first rises through zero at 1.29 eV, but with an ε₂ of 19 that is too damped to count as a plasmon. The lowest zero that is sharp, or has little loss, is the plasmon at 21.08 eV.", "Up to 8 eV, the mean ε₂ of the transitions between bands has a local peak of 28 at 1.0 eV. For light polarised along c, the ε₂ of the transitions between bands is already over 1 at 0.3 eV, the lowest energy that is looked at, so no onset is given. A clear window, in which it stays under 1 just above the plasmon, is looked for only where the plasmon lies under 5 eV.", "At 633 nm, depending on the polarisation, it reflects 47% along a, 47% along b and 49% along c, a contrast of 3 points by the unrounded values.", "The absorption of a small sphere of it in water has no strong, clear peak between 0.5 and 5 eV, but rises to 45 μm² per μm³ by 5 eV. The sphere's plasmon needs ε₁ near −3.5 and a small ε₂.", "From 6.01 eV to 7.56 eV, ε₁ is negative for one polarisation and positive for another, and that is the widest of several such stretches. But to count as hyperbolic it has to be larger in size than ε₂ in both, and no such range is 0.05 eV wide. Within that stretch it comes nearest at 7.16 eV, where ε is −0.76 + 7.3i along a, 0.98 + 7.9i along b and 1.4 + 6.8i along c."]}, "run_times": {"this_property": ["r²SCAN single point with independent-particle optics (10 atoms, 576 k-points, 106 bands, k·p interpolation between the k-points): 62 s on 4 vCPUs (AMD EPYC)."]}}